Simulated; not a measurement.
{"material": "RuAl(110) on YAlO₃(100) (orthorhombic perovskite structure)", "family": "metal films on oxides and halides", "design": {"metal": "RuAl(110)", "substrate": "YAlO3(100)"}, "interface": "RuAl(110) on YAlO₃(100) (orthorhombic perovskite structure)", "metal_structure": "caesium chloride", "model": "A clean film on a clean face, at 0 K. It is strained to a common cell with at least six of its atoms to a layer, and never to a smaller one or a multiple of that, even where the two lattices match, so it usually meets the face at many different sites. The work of adhesion is the work to part them, or twice the metal's surface energy if that is less. The contact angle follows from it by the Young–Dupré equation.", "method": "r²SCAN+rVV10 with PAW at 450 eV, in the DFT code. The learned potential PET-MAD searched for the face's reconstruction and the film's placing, and DFT relaxed the lowest that it found, with the ceramic's lower half held and the film's outer layers rigid. There is no dipole correction. Each material's crystal and surface energy, and an insulator's band edges, were calculated once beforehand, and aren't among this design's timed runs.", "check_against_measurements": {"summary": "The work of adhesion was compared with published wetting, mostly read at second hand (Harding 1970, Ogino 1973, Li 1992, Gladkikh 2015, and others). Nearly all is of liquid drops, whose works were divided by 0.78, the median ratio of the liquids' measured tensions to the calculated surface energies. On 46 pairs, changes were 0.73 J/m² off, against 0.84 for predicting none, but changes of substrate alone were no better than predicting none, and Fe, Co and Ni on silica came out about 1 J/m² too low. So the least change is supported only for a change of metal. A single contact angle, fitted to all pairs, does better, at 0.60. Pairs that reacted in the laboratory were left out, though some are allowed here, such as Ti on MgO. The angle was not scored, and the height and the barrier are unchecked. Three pairs that were found later, on Y₂O₃ and BaTiO₃, were missed by 0.4 to 0.6 J/m², and leave those figures nearly as they are. Only 16 of the listed crystals were compared, so the rest are unchecked, as are films of Sb, Bi and compounds.", "properties": {"work of adhesion": {"bar": "missed, with an error in a change of 0.73 J/m² where at most 0.45 was allowed, and 73% of signs right where 80% were needed", "least_change_taken_as_resolved": "0.8 J/m²"}}, "failed": {"a work of adhesion's change between two substrates": "an error in a change of 0.68 J/m², against a bar of 0.45 and 0.60 for predicting no change"}}, "warnings": ["The film is perfectly ordered, and none of its elements is let gather at a face. Its contact angle is only formal."], "work_of_adhesion_J_per_m2": 1.51, "work_to_part_J_per_m2": 1.51, "work_to_part_before_sides_relax_J_per_m2": 2.13, "work_to_part_by_PET_MAD_J_per_m2": 1.27, "contact_angle_degrees": 116, "metal_surface_energy_J_per_m2": 2.7, "ceramic_surface_energy_mean_of_both_faces_J_per_m2": 1.93, "first_layer_above_highest_ceramic_atom_angstrom": 1.7, "first_layer_to_nearest_ceramic_atom": {"Al–O": {"least_angstrom": 2.0, "mean_angstrom": 2.42}, "Al–Y": {"least_angstrom": 3.01, "mean_angstrom": 3.28}, "Al–Al": {"least_angstrom": 2.81, "mean_angstrom": 3.31}, "Ru–O": {"least_angstrom": 2.26, "mean_angstrom": 2.33}, "Ru–Y": {"least_angstrom": 2.96, "mean_angstrom": 3.14}, "Ru–Al": {"least_angstrom": 2.93, "mean_angstrom": 3.19}}, "in_the_top_angstrom_of_a_cell_of_the_bare_face": "4 O, 1 Y and 2 Al", "area_angstrom2": 38.1, "film_principal_strains": [0.0096, 0.0023], "angle_as_laid_between_film_shortest_in_plane_bond_and_face_shortest_repeat_degrees": 0.0, "k_mesh": [5, 4, 1], "electron_barrier_with_HSE06_edges_eV": 3.05, "ceramic_HSE06_gap_on_its_mesh_eV": 7.38, "barrier_range_over_the_middle_atoms_eV": 0.19, "barrier_definition": "The bulk's HSE06 conduction edge, lined up on the electrostatic potential at the slab's middle atoms, less the slab's r²SCAN+rVV10 Fermi level. The range is the span of those atoms' line-ups. That span is between single sites of a thin, relaxed slab, and isn't the mean's error. In 173 test designs the innermost atoms alone moved the mean by at most about 0.25 eV.", "bulk_HSE06_and_r2SCAN_edges_seconds_on_16_CPUs": 37, "crystals": ["YAlO₃ is indexed in Pnma, with a = 5.310 Å, b = 7.362 Å, c = 5.168 Å, as DFT relaxed it. It started from the Materials Project's entry mp-3792, which PET-MAD relaxed first.", "RuAl is indexed in Pm-3m, with a = 2.977 Å, as DFT relaxed it. It started from the Crystallography Open Database's entry 1527371, which PET-MAD relaxed first."], "structure_relaxed_by_PET_MAD": {"cell_angstrom": [[0.0, 5.168, 0.0], [-7.362, 0.0, 0.0], [0.0, 0.0, 28.905]], "elements": ["O", "O", "Y", "O", "Al", "Al", "O", "Y", "O", "O", "O", "O", "Y", "O", "Al", "Al", "O", "Y", "O", "O", "O", "O", "Y", "O", "Al", "Al", "O", "Y", "O", "O", "O", "O", "Y", "O", "Al", "Al", "O", "Y", "O", "O", "Al", "Al", "Al", "Ru", "Ru", "Ru", "Al", "Al", "Al", "Ru", "Ru", "Ru", "Al", "Al", "Al", "Ru", "Ru", "Ru", "Al", "Al", "Al", "Ru", "Ru", "Ru"], "positions_angstrom": [[-7.246, 1.644, 5.5], [-3.8, 1.644, 5.5], [-1.842, 2.442, 6.146], [-5.522, 4.74, 6.19], [-7.26, 0.127, 6.499], [-3.785, 0.127, 6.499], [-1.841, 0.217, 6.425], [-5.522, 2.555, 6.552], [-3.39, 3.669, 7.439], [-0.292, 3.669, 7.439], [-4.002, 1.036, 8.054], [-7.042, 1.036, 8.054], [-1.841, 5.053, 8.748], [-5.522, 3.032, 8.93], [-7.33, 2.597, 9.038], [-3.714, 2.597, 9.038], [-1.841, 2.172, 9.087], [-5.522, 0.053, 9.427], [-0.323, 4.102, 10.169], [-3.358, 4.102, 10.169], [-7.054, 1.529, 10.678], [-3.998, 1.528, 10.677], [-1.838, 2.644, 11.39], [-5.52, 4.75, 11.694], [-0.026, -0.0, 11.769], [-3.654, -0.01, 11.747], [-1.842, 0.435, 11.875], [-5.534, 2.503, 12.042], [-3.355, 3.614, 12.825], [-0.332, 3.634, 12.825], [-3.938, 1.034, 13.368], [-7.083, 1.058, 13.386], [-1.868, 5.15, 14.166], [-5.535, 2.878, 14.298], [-0.049, 2.634, 14.414], [-3.619, 2.557, 14.391], [-1.807, 2.181, 14.611], [-5.496, 5.093, 14.635], [-0.234, 4.245, 15.416], [-3.483, 4.05, 15.445], [-6.216, 6.435, 17.284], [-3.737, 8.208, 17.143], [-8.593, 9.843, 17.176], [-6.255, 8.951, 17.168], [-3.83, 5.66, 17.028], [-8.639, 7.166, 17.001], [-7.448, 8.099, 19.209], [-4.952, 9.885, 19.188], [-9.88, 6.418, 19.152], [-4.95, 7.31, 19.23], [-9.865, 9.001, 19.178], [-7.434, 5.539, 19.244], [-6.19, 6.411, 21.3], [-3.736, 8.134, 21.3], [-8.644, 9.857, 21.3], [-6.19, 8.995, 21.3], [-3.736, 5.55, 21.3], [-8.644, 7.273, 21.3], [-7.417, 8.134, 23.405], [-4.963, 9.857, 23.405], [-9.871, 6.411, 23.405], [-4.963, 7.273, 23.405], [-9.871, 8.995, 23.405], [-7.417, 5.55, 23.405]]}, "structure_relaxed_by_DFT": {"cell_angstrom": [[0.0, 5.168, 0.0], [-7.362, 0.0, 0.0], [0.0, 0.0, 28.905]], "elements": ["O", "O", "Y", "O", "Al", "Al", "O", "Y", "O", "O", "O", "O", "Y", "O", "Al", "Al", "O", "Y", "O", "O", "O", "O", "Y", "O", "Al", "Al", "O", "Y", "O", "O", "O", "O", "Y", "O", "Al", "Al", "O", "Y", "O", "O", "Al", "Al", "Al", "Ru", "Ru", "Ru", "Al", "Al", "Al", "Ru", "Ru", "Ru", "Al", "Al", "Al", "Ru", "Ru", "Ru", "Al", "Al", "Al", "Ru", "Ru", "Ru"], "positions_angstrom": [[-7.246, 1.644, 5.5], [-3.8, 1.644, 5.5], [-1.842, 2.442, 6.146], [-5.522, 4.74, 6.19], [-7.26, 0.127, 6.499], [-3.785, 0.127, 6.499], [-1.841, 0.217, 6.425], [-5.522, 2.555, 6.552], [-3.39, 3.669, 7.439], [-0.292, 3.669, 7.439], [-4.002, 1.036, 8.054], [-7.042, 1.036, 8.054], [-1.841, 5.053, 8.748], [-5.522, 3.032, 8.93], [-7.33, 2.597, 9.038], [-3.714, 2.597, 9.038], [-1.841, 2.172, 9.087], [-5.522, 0.053, 9.427], [-0.323, 4.102, 10.169], [-3.358, 4.102, 10.169], [-7.055, 1.529, 10.656], [-3.999, 1.53, 10.657], [-1.838, 2.645, 11.395], [-5.523, 4.759, 11.676], [-0.028, 0.012, 11.764], [-3.659, 0.001, 11.745], [-1.846, 0.443, 11.852], [-5.538, 2.514, 12.025], [-3.357, 3.624, 12.801], [-0.336, 3.648, 12.804], [-3.951, 1.044, 13.345], [-7.081, 1.07, 13.349], [-1.876, 5.162, 14.167], [-5.54, 2.91, 14.253], [-0.055, 2.653, 14.364], [-3.627, 2.591, 14.337], [-1.815, 2.191, 14.57], [-5.515, 5.129, 14.64], [-0.238, 4.223, 15.412], [-3.493, 4.07, 15.418], [-6.182, 6.394, 17.289], [-3.702, 8.196, 17.117], [-8.56, 9.838, 17.17], [-6.229, 8.921, 17.165], [-3.783, 5.646, 17.019], [-8.602, 7.145, 16.956], [-7.407, 8.072, 19.203], [-4.917, 9.861, 19.185], [-9.84, 6.388, 19.151], [-4.91, 7.293, 19.204], [-9.823, 8.973, 19.162], [-7.399, 5.508, 19.231], [-6.164, 6.403, 21.279], [-3.71, 8.126, 21.279], [-8.618, 9.849, 21.279], [-6.164, 8.987, 21.279], [-3.71, 5.542, 21.279], [-8.618, 7.265, 21.279], [-7.391, 8.126, 23.384], [-4.937, 9.849, 23.384], [-9.845, 6.403, 23.384], [-4.937, 7.265, 23.384], [-9.845, 8.987, 23.384], [-7.391, 5.542, 23.384]]}, "run_times": ["search of a film's placings with PET-MAD (64 atoms): 32 s on 16 vCPUs (Intel Xeon).", "r²SCAN+rVV10 relaxation of a slab, 5 runs (24 to 64 atoms): 30 to 416 s each on 16 vCPUs (AMD EPYC, Intel Xeon).", "r²SCAN+rVV10 levels of a slab (64 atoms): 24 s on 16 vCPUs (AMD EPYC)."]}